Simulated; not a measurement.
{"series": "Liners between two crystals of TiAl(101)", "what_changes": "the liner, which is one sheet, a film of about 1 nm, or a few such films", "about": "These values are gathered from the members' own records, and the series may have further members that aren't given here. A pair of members is compared in the methods that have both. The methods disagree on it if two put it in opposite orders, each by more than any stated margin, and it's otherwise too close to tell if one is within that margin. Signs are counted likewise. A percentage is null where the mean size is within the margin. Agreement between methods doesn't show that they're right.", "quantities": [{"quantity": "the specific resistance at 300 K, in fΩ m²", "methods_and_checks": ["Landauer transmission at zero bias between perfect leads, by plane-wave DFT, with every method on one structure. The value is 1/G − (1/G₁ + 1/G₂)/2, where G₁ and G₂ are the ballistic conductances of the two leads alone. This method missed its lab check. On sharp joins of 27 pairs of elemental metals, the main method differed from the resistances measured in cold, mostly sputtered multilayers by a factor of 1.8 on average, with 16 too high, and several off by over threefold. A magnet counted by a quarter of the sum of its two spins' resistances. Without the 4 pairs that mix most in those samples the mean factor was 1.6. Where two pairs' measurements differ by over 75%, it ordered them rightly 83% of the time. Through a layer of h-BN it was many orders of magnitude under the one measurement, whose transferred sheet may not have been in clean contact. We found no usable measurement for a conducting liner, a residue or a compound's join."], "members": [{"member": "4 atomic planes of Ru(0001)", "note": "2:4:2 cells of TiAl:Ru:TiAl, with their closest rows 0° apart and strains of up to 2.7%. These resistances are without spin. Other forms, in r²SCAN: 1.91 (0.07 J/m² higher).", "r²SCAN": 1.46, "PBEsol": 1.44, "LAK": 1.49}, {"member": "7 atomic planes of N-terminated TiN(111)", "note": "2:4:2 cells of TiAl:TiN:TiAl, with their closest rows of metal atoms 0° apart and strains of up to 4.0%. These resistances are without spin. ", "r²SCAN": 2.18, "PBEsol": 2.06, "LAK": 2.22}, {"member": "7 atomic planes of Ta-terminated rock-salt TaN(111)", "note": "8:13:8 cells of TiAl:TaN:TiAl, with their closest rows of metal atoms 14° apart and strains of up to 1.2%. These resistances are without spin. Other forms, in r²SCAN: 3.09 (0.01 J/m² higher). These values are for the TaN's ideal Ta face. The lowest form that we found with N moved out from beneath such a face (7 N at the lower face and 6 N at the upper face, where each plane has 13 sites) is 1.75 J/m² lower in r²SCAN (21% of the two interfaces' summed works). Its resistance in fΩ m² is 3.81 in r²SCAN, 3.56 in PBEsol and 3.95 in LAK.", "r²SCAN": 2.6, "PBEsol": 2.47, "LAK": 2.69}], "agreement": {"margin": 0.02, "all methods": {"on_each_member's_sign": {"agree": 3, "disagree": 0}, "on_each_pair's_order": {"agree": 3, "disagree": 0}}, "PBEsol against r²SCAN": {"on_each_member's_sign": {"agree": 3, "disagree": 0}, "on_each_pair's_order": {"agree": 3, "disagree": 0}, "mean_difference": -0.09, "mean_absolute_difference_as_percent_of_the_mean_size": 4.3, "mean_absolute_difference_in_changes_between_members_as_percent_of_their_mean_size": 9.6}, "LAK against r²SCAN": {"on_each_member's_sign": {"agree": 3, "disagree": 0}, "on_each_pair's_order": {"agree": 3, "disagree": 0}, "mean_difference": 0.0533, "mean_absolute_difference_as_percent_of_the_mean_size": 2.6, "mean_absolute_difference_in_changes_between_members_as_percent_of_their_mean_size": 5.3}}}, {"quantity": "the work of adhesion (the least, where several interfaces were parted), in J/m²", "methods_and_checks": ["Plane-wave DFT, at 0 K, with the other methods as single points. Works of adhesion missed our lab check, on 12 similar pairs, nearly all with Cu. Clean cells at 0 K differed from the measurements, most of which were made hot, by 99% of their size on average (10 too high)."], "members": [{"member": "4 atomic planes of Ru(0001)", "note": "2:4:2 cells of TiAl:Ru:TiAl, with their closest rows 0° apart and strains of up to 2.7%. ", "r²SCAN": 4.95, "PBEsol": 5.3, "RPBE": 4.33}, {"member": "7 atomic planes of N-terminated TiN(111)", "note": "2:4:2 cells of TiAl:TiN:TiAl, with their closest rows of metal atoms 0° apart and strains of up to 4.0%. ", "r²SCAN": 5.8, "PBEsol": 6.67, "RPBE": 4.88}, {"member": "7 atomic planes of Ta-terminated rock-salt TaN(111)", "note": "8:13:8 cells of TiAl:TaN:TiAl, with their closest rows of metal atoms 14° apart and strains of up to 1.2%. These values are for the TaN's ideal Ta face. The lowest form that we found with N moved out from beneath such a face (7 N at the lower face and 6 N at the upper face, where each plane has 13 sites) is 1.75 J/m² lower in r²SCAN (21% of the two interfaces' summed works). Parting that form where it has such N takes 3.06 and 3.25 J/m² in r²SCAN, counted to bare TaN that keeps the moved N, and not to the ideal bare face, which mostly lies higher.", "r²SCAN": 4.11, "PBEsol": 4.5, "RPBE": 3.72}], "agreement": {"margin": 0.05, "all methods": {"on_each_member's_sign": {"agree": 3, "disagree": 0}, "on_each_pair's_order": {"agree": 3, "disagree": 0}}, "PBEsol against r²SCAN": {"on_each_member's_sign": {"agree": 3, "disagree": 0}, "on_each_pair's_order": {"agree": 3, "disagree": 0}, "mean_difference": 0.537, "mean_absolute_difference_as_percent_of_the_mean_size": 10.8, "mean_absolute_difference_in_changes_between_members_as_percent_of_their_mean_size": 30.8}, "RPBE against r²SCAN": {"on_each_member's_sign": {"agree": 3, "disagree": 0}, "on_each_pair's_order": {"agree": 3, "disagree": 0}, "mean_difference": -0.643, "mean_absolute_difference_as_percent_of_the_mean_size": 13.0, "mean_absolute_difference_in_changes_between_members_as_percent_of_their_mean_size": 31.4}}}]}